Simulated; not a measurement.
{"formula": "YZr2As3", "space_group": "Immm", "property": "orbital make-up of the electronic states", "method": {"name": "r²SCAN, with Löwdin's projections of the states", "program": "our DFT code", "known_error": "In our tests on 61 crystals, our DFT code and VASP agreed within 0.05 eV on a centre and 1 point on a share nine times in ten, but another choice of orbitals often changes a share by 10 to 60% of itself, and typically moves a centre by 0.1 eV, or by 0.3 for an early metal's d and 0.7 for a metal's p."}, "notes": ["Our DFT code projects the states on free atoms' orbitals, made orthogonal by Löwdin's method, and our own script averages over energy, so counts and shares are approximate.", "A shell's centre is the mean energy of the middle 80% of its filled states, over all its element's atoms, and its marks are the means around their 10% and 90% points. Its count includes its share of the bonds, so a formally empty shell has one too.", "Energies are from the Fermi level, and states are counted down to −17 eV. A shell may have gaps between its marks, so its centre is a mean and needn't be a level. Weight in a distant band can pull a mark far out, and the centre too.", "Densities of states are of both spins, and are converged to about 5%, except beside narrow peaks and in dips. Those at the Fermi level are averaged over about 0.1 eV, so beside a steep edge they take in its tail.", "The rest of the states lies in shells that aren't named, such as most elements' outer s, or in no orbital, as between the atoms. Most metals' empty p shells aren't projected on, so their neighbours' counts and shares take in part of that weight.", "The d shell of Y is wide enough to take in part of the neighbours' states, so its weight in the filled states and at the Fermi level can be too high."], "structure": {"cell": {"a": 3.936, "b": 5.572, "c": 11.789}, "sites": [["Y", "2a", 0, 0, 0], ["Zr", "4i", 0, 0, 0.3378], ["As", "2d", 0.5, 0, 0.5], ["As", "4j", 0.5, 0, 0.174]], "relaxed_in": "r²SCAN", "starting_structure": "a calculated one from the Alexandria database"}, "values": {"filled_shells": {"Y 4d": {"electrons_per_atom": 2.2, "centre_eV": null, "lower_mark_eV": null, "upper_mark_eV": -1.0}, "Zr 4d": {"electrons_per_atom": 3.0, "centre_eV": -3.23, "lower_mark_eV": null, "upper_mark_eV": -0.5}, "As 4s": {"electrons_per_atom": 1.5, "centre_eV": -11.68, "lower_mark_eV": -12.3, "upper_mark_eV": -10.8}, "As 4p": {"electrons_per_atom": 3.9, "centre_eV": -3.71, "lower_mark_eV": -5.2, "upper_mark_eV": -2.2}}, "states_at_the_fermi_level_per_eV_per_atom": 0.37, "mean_states_per_eV_per_atom_in_ranges_from_the_fermi_level": {"−1.5 to 0 eV": 0.23, "−0.3 to 0 eV": 0.36, "0 to 0.3 eV": 0.44, "0 to 1.5 eV": 0.71}, "shares_at_the_fermi_level_percent": {"Zr 4d": 67, "As 4p": 14, "Y 4d": 13, "As 4s": 1, "the rest": 5}, "states_at_the_fermi_level_per_eV_per_atom_of_its_element": {"Y 4d": 0.29, "Zr 4d": 0.75, "As 4s": 0.006, "As 4p": 0.11}}, "ground_state": {"method": "r²SCAN", "program": "our DFT code", "energy_above_hull_meV_per_atom": 52, "magnetic_order": "none"}, "notes_on_the_results": {"notes": ["Part of Y 4d lies far down, among the s bands, which pull its lower mark down to −10.2 eV, and can pull its centre too, which comes out at −3.83 eV, so neither is given as a value.", "Part of Zr 4d lies far down, among the s bands, which pull its lower mark down to −7.9 eV, so that isn't given as a value.", "Within 1.5 eV of the Fermi level the density of states, per eV and atom and averaged over about 0.1 eV, is highest (1.06) at the upper end of that range. Within 1.5 eV of the Fermi level it is lowest (0.12) at the lower end of that range."]}, "run_times": {"this_property": ["Our DFT code, r²SCAN single point with density of states (6 atoms, 10×10×10 k-mesh, 18×18×18 k-mesh for the density of states): 28 s on 16 vCPUs (AMD EPYC)."]}}